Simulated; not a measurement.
{"title": "PH₂C(CH₃)₃(g) → PHC(CH₃)₃* + H*, at two top atoms that face each other across a trough (bare In and bare P) on InP(110)", "sort": "dissociative adsorption", "process": "epitaxy on InP from the vapour, or its doping, pretreatment or contamination", "equation": "PH₂C(CH₃)₃(g) → PHC(CH₃)₃* + H*", "surface": "InP(110): unreconstructed, and the face of cleavage rather than the usual one of growth. It is clean. The site is two top atoms that face each other across a trough (In and P), which are bare. In the equation, * marks a group on the surface.", "molecules": ["tert-butylphosphine"], "series": [{"series": "dissociative adsorption, as the reaction changes (crystal: InP; face: (110); cover of the other sites: none; at two top atoms that face each other across a trough (bare In and bare P))", "what_changes": "the reaction", "here": "PH₂C(CH₃)₃(g) → PHC(CH₃)₃* + H*"}, {"series": "dissociative adsorption, as the site changes (reaction: PH₂C(CH₃)₃(g) → PHC(CH₃)₃* + H*; crystal: InP; face: (110); cover of the other sites: none)", "what_changes": "the site", "here": "at two top atoms that face each other across a trough (bare In and bare P)"}, {"series": "dissociative adsorption, as the crystal changes (reaction: PH₂C(CH₃)₃(g) → PHC(CH₃)₃* + H*; face: (110); cover of the other sites: none; site: two top atoms that face each other across a trough)", "what_changes": "the crystal", "here": "InP, at two top atoms that face each other across a trough (bare In and bare P)"}], "method": {"slab": "The slab has 5 atomic layers, and was built at the bulk's r²SCAN+rVV10 lattice constants. Its lowest layer is held, as is the underside's ending of H. The top's reconstruction and cover were chosen, and weren't tested against others. For this record DFT relaxed all but the 24 held atoms of the slab's 72 (In₃₀P₃₀H₁₂), in a periodic cell of 12.49 by 11.77 Å at 90° (1.47 nm²) that is 27.5 Å high. Any DFT that went into making the slab beforehand, as for its lattice constants, was done in our DFT code, another plane-wave PAW code.", "dft": "Plane-wave PAW DFT in VASP 6.6.1, with a cutoff of 500 eV, a 2×2 mesh of k-points shifted from Γ by 0.5 and 0.5 of a step, Gaussian smearing of 0.02 eV and a dipole correction. Each gas is one molecule in a box, at the same cutoff. The PAW datasets are VASP's C_GW_new, H_GW, In_d and P_h, whose projectors are applied in real space on slabs. Structures were converged on r²SCAN+rVV10's own forces, to 0.03 eV/Å unless a doubt says otherwise, by our optimiser, in which a learned potential only chooses the next point. Each energy is then a single point from a fresh start, with its total moment held at a whole number. Where a closed shell on a slab had orbitals that polarise easily, or a narrow gap, a start with opposed moments was tried too, and a triplet if that won, if the gap was narrow or, in r²SCAN+rVV10, if one atom had filled and empty levels close together. A molecule with a small gap was tried at other total moments. Other methods began from r²SCAN+rVV10's moments, and on a slab kept an open shell's total. The lowest state is given, and that search can miss a lower one. The values in HSE06-D3(BJ), rev-vdW-DF2 and RPBE are such single points on r²SCAN+rVV10's structures, and not those methods' own minima or saddles. RPBE has no dispersion term, so can put a state that dispersion binds, as it does a large adsorbed molecule, far too high. Short launches in RPBE start each run, seed its spins, and print the charges of r²SCAN+rVV10's orbitals, which they then hold still. Their energies and forces, of which VASP can warn, aren't used.", "search": "Paths were searched with the potential PET-MAD (PET-MAD-S 1.6, learned from r²SCAN without spin), with D3(BJ) added. From 2 choices of reacting atoms it relaxed 102 poses with the bonds half made, tried to climb from 16 of them to saddles, and drove the bonds from 10 other starts, and found 21 paths, repeats included. The choices were of these sorts: PHC(CH₃)₃ goes to the In atom and H to the P atom; PHC(CH₃)₃ goes to the P atom and H to the In atom. 3 of the lowest paths were then tried in DFT. The record gives one that runs downhill from the gas if there is one, and otherwise the lowest, preferring those without side reactions. Each saddle has a negative curvature in DFT, and was followed down on both sides. A lower path, or another reaction altogether, may exist. Any barrier between the gas and the path's start wasn't searched for in DFT.", "zero_point_terms": "They are harmonic, from the vibrations of 12 atoms at and around the reacting bonds, with all the others held. Each is for r²SCAN+rVV10's own states, and needn't suit a method whose value is between others. None is given for a value whose free molecule isn't wholly among those atoms. DFT's are from central differences of 0.03 Å, which soften the turning of an X–H, so that a free H₂'s or HF's reads up to about 200i cm⁻¹. "}, "known_errors": ["This sort of step missed our check against measurements. Against 3 measured activation energies of hydrides' and HCl's sticking on Si(001) and Ge(001), with zero-point terms added and the lowest of our mechanisms for each, r²SCAN+rVV10 was off by 0.33 eV on average (98% of their mean size), and too low in each. On the same structures the error was 0.26 eV (77%) in HSE06-D3(BJ), 0.21 eV (62%) in rev-vdW-DF2, 0.19 eV (57%) in RPBE. An apparent activation energy of sticking is only a rough measure of the saddle's energy from the gas. These checks, and any counts of repeated searches, are from calculations in our DFT code, another code. On our DFT code's structures for 81 cases, VASP's barriers and energies differed from that code's by a mean 0.016 eV in r²SCAN+rVV10 (1.4% of their mean size), by 0.009 eV or less in HSE06-D3(BJ) and RPBE (under 1%), and by 0.031 eV in rev-vdW-DF2 (3%). In the 38 quickest of 64 cases that were repeated whole, r²SCAN+rVV10's values differed by a median 0.013 eV (1%). But three of those searches ended with another path or site, and had values up to fourfold, or 1.5 eV, apart.", "In 94 random steps of this kind, a second search with two to four times the tries found a path more than 0.1 eV lower, or one with no barrier, in 6, where barriers averaged 1.0 eV. Six slower ones hadn't ended, and neither search can find a mechanism that wasn't among its routes.", "In our DFT code, a finer k-mesh moved barriers and reaction energies by under 0.01 eV on average (under 1%), and by 0.17 eV at most.", "Energies are electronic ones, extrapolated to no smearing, with no zero-point, thermal or entropy terms and no spin–orbit coupling. They hold for this slab and coverage, and the slab's size wasn't varied for this case."], "reacting_bonds": {"site_and_mechanism": "PHC(CH₃)₃ goes to the In atom and H to the P atom", "bonds_to_form": ["P73–In8", "H87–P10"], "bonds_to_break": ["P73–H87"]}, "outcome": "One saddle was found on the path.", "values": [{"quantity": "barrier", "definition": "The energy of the saddle less that of the path's start.", "eV": {"r²SCAN+rVV10": 0.67, "HSE06-D3(BJ)": 0.69, "rev-vdW-DF2": 0.61, "RPBE": 0.64}, "agreement": "The slab's 3 methods with dispersion span 0.08 eV, or 12% of r²SCAN+rVV10's value.", "zero_point_term_to_add_eV": {"r²SCAN+rVV10": -0.11}}, {"quantity": "saddle's energy from the gas", "definition": "The energy of the saddle less that of the reactants apart. It's negative where the saddle lies below the gas's level.", "eV": {"r²SCAN+rVV10": -0.5, "HSE06-D3(BJ)": -0.65, "rev-vdW-DF2": -0.43, "RPBE": 0.36}, "agreement": "The slab's 3 methods with dispersion agree on the sign, and span 0.22 eV, or 44% of r²SCAN+rVV10's value. RPBE, without dispersion, has the opposite sign to r²SCAN+rVV10."}, {"quantity": "reverse barrier", "definition": "The energy of the saddle less that of the path's end.", "eV": {"r²SCAN+rVV10": 0.11, "HSE06-D3(BJ)": 0.13, "rev-vdW-DF2": 0.12, "RPBE": 0.15}, "agreement": "The slab's 3 methods with dispersion span 0.02 eV, or 18% of r²SCAN+rVV10's value.", "zero_point_term_to_add_eV": {"r²SCAN+rVV10": -0.07}}, {"quantity": "adsorption energy", "definition": "The energy of the path's start less that of the reactants apart. It's negative where the gas binds, before it reacts. Only places near the reacting sites were searched.", "eV": {"r²SCAN+rVV10": -1.17, "HSE06-D3(BJ)": -1.34, "rev-vdW-DF2": -1.04, "RPBE": -0.29}, "agreement": "The slab's 3 methods with dispersion agree on the sign, and span 0.30 eV, or 26% of r²SCAN+rVV10's value. RPBE, without dispersion, has the same sign as r²SCAN+rVV10."}, {"quantity": "reaction energy", "definition": "The energy of the path's end less that of the reactants apart. It's negative where the step releases energy. The product is the minimum in which this path ends, and may not be the lowest.", "eV": {"r²SCAN+rVV10": -0.61, "HSE06-D3(BJ)": -0.78, "rev-vdW-DF2": -0.55, "RPBE": 0.21}, "agreement": "The slab's 3 methods with dispersion agree on the sign, and span 0.23 eV, or 38% of r²SCAN+rVV10's value. RPBE, without dispersion, has the opposite sign to r²SCAN+rVV10."}], "rate_constants": {"about": "log₁₀ of rates in s⁻¹ over one saddle at one site, by harmonic transition-state theory. Each takes its method's energies, and r²SCAN+rVV10's quantum vibrations of the atoms that the zero-point terms cover, with those under 50 cm⁻¹ raised to that. The spread is that of the methods with dispersion. It isn't the whole error, since tunnelling, other paths, anharmonic motion and the other atoms' entropy are left out. None is given where a barrier is too low for the theory, or from a molecule that the method binds by under 3kT. They haven't been checked against measurements, and aren't rates of growth or etching.", "tables": [{"of": "From the path's start over the saddle. The molecule can desorb instead, so this doesn't rank gases by how readily they react.", "rates": [{"celsius": 400, "log10_per_second": {"r²SCAN+rVV10": 8.3, "HSE06-D3(BJ)": 8.2, "rev-vdW-DF2": 8.8, "RPBE": 8.5}, "spread_in_decades": 0.6}, {"celsius": 550, "log10_per_second": {"r²SCAN+rVV10": 9.1, "HSE06-D3(BJ)": 9.0, "rev-vdW-DF2": 9.5, "RPBE": 9.3}, "spread_in_decades": 0.5}, {"celsius": 700, "log10_per_second": {"r²SCAN+rVV10": 9.7, "HSE06-D3(BJ)": 9.6, "rev-vdW-DF2": 10.0, "RPBE": 9.8}, "spread_in_decades": 0.4}]}, {"of": "Backwards from the path's end over the saddle.", "rates": [{"celsius": 400, "log10_per_second": {"r²SCAN+rVV10": 12.1, "HSE06-D3(BJ)": 12.0, "rev-vdW-DF2": 12.0, "RPBE": 11.8}, "spread_in_decades": 0.1}, {"celsius": 550, "log10_per_second": {"r²SCAN+rVV10": 12.2, "HSE06-D3(BJ)": 12.1, "rev-vdW-DF2": 12.1, "RPBE": 12.0}, "spread_in_decades": 0.1}, {"celsius": 700, "log10_per_second": {"r²SCAN+rVV10": 12.2, "HSE06-D3(BJ)": 12.1, "rev-vdW-DF2": 12.2, "RPBE": 12.1}, "spread_in_decades": 0.1}]}]}, "notes": ["HSE06-D3(BJ)'s exact exchange is on VASP's coarser grid (PRECFOCK = Fast). "], "states": {"about": "All of these are r²SCAN+rVV10's, unless a key names another method. An atom's number is its place in the cell, and a bonded neighbour is any atom within about 1.3 times the sum of the covalent radii, which at a saddle can be a mere contact. Energies count from the surface before the step, with any arriving gas far away. An imaginary wavenumber is from DFT's curvature along a direction that the optimiser's model gave, so its size is roughly a lower limit. Stiff vibrations are the harmonic ones above 1300 cm⁻¹, of the atoms around the reacting bonds alone. A slab's gap and edges are those of the whole thin slab at its k-points, surface states and underside included, so they aren't the material's own. Those points omit Γ, so they can overstate even the slab's gap, and serve only to compare states. Where a molecule has no bound empty level, its LUMO is a state of its box. The dipole is the whole cell's, and is positive where its positive end is on top. Bader's charges are from VASP's smooth valence density, in basins that critic2 found, and in tests lay up to 0.23 e from those of our DFT code (about 6% of Si's, and 10% of H's). ", "in_order": [{"state": "the surface before the step", "is": "a minimum", "bonded_neighbours_Å": {"In8": "P5 2.51, P4 2.51, P20 2.52", "P10": "In1 2.51, In2 2.51, In22 2.57"}, "bader_charges_e": {"In8": 0.84, "P10": -0.79}, "gap_eV": {"r²SCAN+rVV10": 1.96, "HSE06-D3(BJ)": 2.37}, "band_edges_from_the_vacuum_eV": {"r²SCAN+rVV10": {"highest_filled": -5.61, "lowest_empty": -3.66}, "HSE06-D3(BJ)": {"highest_filled": -5.83, "lowest_empty": -3.46}}, "dipole_e_Å": -0.01}, {"state": "the arriving gas", "is": "a molecule of PC₄H₁₁", "lengths_Å": {"P73–H87": 1.42}, "stiff_vibrations_per_cm": [2362, 2371], "bonded_neighbours_Å": {"P73": "H87 1.42, H88 1.42, C74 1.88", "H87": "P73 1.42"}, "bader_charges_e": {"P73": 1.29, "H87": -0.46}, "homo_lumo_gap_eV": {"r²SCAN+rVV10": 5.78, "HSE06-D3(BJ)": 6.06}}, {"state": "the path's start", "is": "a minimum", "energy_eV": -1.17, "lengths_Å": {"P73–In8": 2.7, "H87–P10": 2.89, "P73–H87": 1.41}, "stiff_vibrations_per_cm": [2416, 2440], "bonded_neighbours_Å": {"In8": "P20 2.54, P5 2.54, P4 2.55, P73 2.70", "P10": "In2 2.51, In1 2.51, In22 2.58", "P73": "H87 1.41, H88 1.41, C74 1.86, In8 2.70", "H87": "P73 1.41"}, "bader_charges_e": {"In8": 0.88, "P10": -0.84, "P73": 1.31, "H87": -0.41, "sum over the atoms from the gas": 0.17}, "gap_eV": {"r²SCAN+rVV10": 1.97, "HSE06-D3(BJ)": 2.39}, "dipole_e_Å": 0.68}, {"state": "the saddle", "is": "a saddle", "energy_eV": -0.5, "lengths_Å": {"P73–In8": 2.58, "H87–P10": 1.58, "P73–H87": 1.98}, "angles_deg": {"H87–P73–In8": 115, "P73–H87–P10": 159}, "imaginary_wavenumber_per_cm": 289, "stiff_vibrations_per_cm": [2387], "bonded_neighbours_Å": {"In8": "P4 2.56, P5 2.57, P73 2.58, P20 2.60", "P10": "H87 1.58, In2 2.53, In1 2.55, In22 2.60", "P73": "H88 1.42, C74 1.88, In8 2.58", "H87": "P10 1.58"}, "bader_charges_e": {"In8": 0.88, "P10": -0.66, "P73": 0.59, "H87": 0.01, "sum over the atoms from the gas": -0.18}, "gap_eV": {"r²SCAN+rVV10": 1.84, "HSE06-D3(BJ)": 2.27}, "dipole_e_Å": 0.34}, {"state": "the path's end", "is": "a minimum", "energy_eV": -0.61, "lengths_Å": {"P73–In8": 2.55, "H87–P10": 1.42, "P73–H87": 2.85}, "stiff_vibrations_per_cm": [2338, 2358], "bonded_neighbours_Å": {"In8": "P73 2.55, P4 2.58, P5 2.58, P20 2.62", "P10": "H87 1.42, In2 2.55, In1 2.56, In22 2.62", "P73": "H88 1.42, C74 1.89, In8 2.55", "H87": "P10 1.42"}, "bader_charges_e": {"In8": 0.87, "P10": -0.23, "P73": 0.51, "H87": -0.38, "sum over the atoms from the gas": -0.68}, "gap_eV": {"r²SCAN+rVV10": 1.71, "HSE06-D3(BJ)": 2.19}, "dipole_e_Å": 0.15}]}, "structures": {"about": "Positions in Å of the reacting groups and the atoms that hold them, with the vacuum along +z. The slab is periodic in its plane, so two bonded atoms may be printed a cell apart. The minima and saddles are r²SCAN+rVV10's.", "the path's start": "In1 -0.02 11.29 15.31; In2 4.16 11.28 15.31; P4 2.09 4.15 15.96; P5 6.24 4.15 15.99; In8 4.17 5.56 15.56; P10 2.07 10.05 15.96; P20 4.16 7.26 13.67; In22 2.10 8.74 13.74; P73 4.27 7.15 17.73; C74 3.36 6.61 19.26; C75 3.74 7.51 20.43; H76 3.19 7.18 21.33; H77 4.81 7.46 20.65; H78 3.47 8.55 20.24; C79 1.86 6.72 18.96; H80 1.30 6.44 19.85; H81 1.58 7.75 18.69; H82 1.57 6.05 18.14; C83 3.74 5.15 19.54; H84 3.47 4.50 18.72; H85 4.81 5.04 19.73; H86 3.20 4.81 20.44; H87 3.88 8.50 17.59; H88 5.60 7.33 18.20", "the saddle": "In1 -0.13 11.34 15.31; In2 4.33 11.36 15.29; P4 2.07 4.08 15.97; P5 6.19 4.18 16.03; In8 4.09 5.65 15.78; P10 2.12 10.22 15.74; P20 4.17 7.21 13.70; In22 2.13 8.70 13.62; P73 3.53 7.52 17.46; C74 3.00 6.87 19.14; C75 3.14 8.02 20.14; H76 2.80 7.69 21.13; H77 4.18 8.34 20.23; H78 2.54 8.89 19.85; C79 1.53 6.45 19.04; H80 1.17 6.14 20.03; H81 0.90 7.28 18.70; H82 1.40 5.61 18.36; C83 3.85 5.68 19.58; H84 3.74 4.84 18.89; H85 4.91 5.94 19.62; H86 3.54 5.35 20.58; H87 2.51 9.05 16.71; H88 4.79 8.06 17.78", "the path's end": "In1 -0.23 11.42 15.28; In2 4.38 11.40 15.30; P4 2.08 4.09 15.98; P5 6.19 4.14 16.02; In8 4.12 5.67 15.88; P10 2.07 10.36 15.59; P20 4.17 7.18 13.74; In22 2.13 8.65 13.60; P73 3.86 7.44 17.71; C74 3.33 6.48 19.26; C75 3.66 7.37 20.46; H76 3.31 6.89 21.38; H77 4.74 7.53 20.56; H78 3.18 8.35 20.39; C79 1.82 6.28 19.18; H80 1.46 5.81 20.10; H81 1.29 7.24 19.07; H82 1.54 5.63 18.35; C83 4.03 5.13 19.41; H84 3.76 4.44 18.60; H85 5.12 5.24 19.42; H86 3.72 4.66 20.36; H87 2.14 9.47 16.70; H88 5.25 7.53 18.01"}, "run_times": ["relaxations with the learned potential PET-MAD and D3(BJ) (72 atoms): 23 s on 8 vCPUs (AMD EPYC).", "search for the step's paths with the learned potential PET-MAD and D3(BJ) (88 atoms): 1,057 s on 16 vCPUs (AMD EPYC).", "r²SCAN+rVV10 relaxation in VASP, with the learned potential PET-MAD choosing the steps, 4 runs (72 to 88 atoms): 824 to 1,239 s each on 32 vCPUs (AMD EPYC, Intel Xeon).", "r²SCAN+rVV10 single point in VASP, after a rough start in RPBE, 7 runs (72 to 88 atoms): 599 to 1,068 s each on 32 vCPUs (AMD EPYC, Intel Xeon).", "r²SCAN+rVV10 relaxation of a molecule in VASP, with the learned potential PET-MAD choosing the steps (16 atoms): 2,331 s on 8 vCPUs (AMD EPYC).", "r²SCAN+rVV10 single point of a molecule in VASP, after a rough start in RPBE (16 atoms): 212 s on 8 vCPUs (Intel Xeon).", "r²SCAN+rVV10 search for saddles and their ends in VASP, with the learned potential PET-MAD choosing the steps (88 atoms): 17,470 s on 32 vCPUs (AMD EPYC).", "rev-vdW-DF2 single point of a molecule in VASP, after a rough start in RPBE (16 atoms): 79 s on 8 vCPUs (AMD EPYC).", "RPBE single point of a molecule in VASP, after a rough start in RPBE (16 atoms): 47 s on 8 vCPUs (AMD EPYC).", "HSE06-D3(BJ) single point of a molecule in VASP, after a rough start in RPBE (16 atoms): 49 s on 8 vCPUs (AMD EPYC).", "rev-vdW-DF2 single point in VASP, after a rough start in RPBE, 4 runs (72 to 88 atoms): 379 to 528 s each on 32 vCPUs (AMD EPYC, Intel Xeon).", "RPBE single point in VASP, after a rough start in RPBE, 4 runs (72 to 88 atoms): 230 to 343 s each on 32 vCPUs (AMD EPYC, Intel Xeon).", "HSE06-D3(BJ) single point in VASP, after a rough start in RPBE, 4 runs (72 to 88 atoms): 2,267 to 7,718 s each on 32 vCPUs (AMD EPYC).", "r²SCAN+rVV10 force constants by finite differences in VASP, 4 runs (72 to 88 atoms): 9,875 to 21,137 s each on 32 vCPUs (AMD EPYC).", "r²SCAN+rVV10 force constants by finite differences in VASP (16 atoms): 1,170 s on 8 vCPUs (AMD EPYC)."]}